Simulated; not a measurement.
{"formula": "Ti2GaN", "space_group": "P6_3/mmc", "property": "shifts of the vibrations at Γ with pressure", "method": {"name": "harmonic modes at Γ, from force constants by perturbation theory in r²SCAN, in cells with 2% less and more volume, with the shape and atoms relaxed", "program": "The DFT code, with our own scripts for the modes and their slopes", "known_error": "In our only test on a metal, Sb, the slope was nearly twice the measured one, while in 14 insulators without moments, half of 62 measured slopes, all under 10 cm⁻¹ per GPa, were met within 0.4."}, "notes": ["A Grüneisen parameter is −d ln ν/d ln V, and a slope is that times the frequency over the bulk modulus, both at zero pressure and 0 K.", "In our tests, two codes' Grüneisen parameters differed by up to 0.15 for lines above 170 cm⁻¹, and mostly by up to 0.4 for those from 90 to 150, and none under 90 was compared. For a line near 90 cm⁻¹ that pressure softens fast, they were −5.9 and −4.4.", "The k-points can move a metal's low modes far: in our tests a denser mesh raised one by half in one metal, and made a large imaginary one real in another."], "caution": "Some of these results are doubtful; see the notes after them.", "values": {"highest_mode_slope_cm-1_per_GPa": 4.4, "highest_mode_gruneisen_parameter": 1.27, "least_gruneisen_parameter_of_modes_from_50_cm-1": 1.1, "modes": [{"frequency_cm-1": 96, "symmetry": "E2g", "allowed_in": "Raman", "gruneisen_parameter": 1.9, "slope_cm-1_per_GPa": 1.0, "kinetic_energy_and_motion": "Ga 97%"}, {"frequency_cm-1": 106, "symmetry": "E2u", "allowed_in": "neither Raman nor infrared", "gruneisen_parameter": 1.6, "slope_cm-1_per_GPa": 1.0, "kinetic_energy_and_motion": "Ti 88%"}, {"frequency_cm-1": 131, "symmetry": "E1u", "allowed_in": "infrared", "gruneisen_parameter": 2.0, "slope_cm-1_per_GPa": 1.6, "kinetic_energy_and_motion": "Ga 61%, Ti 35%"}, {"frequency_cm-1": 165, "symmetry": "B2u", "allowed_in": "neither Raman nor infrared", "gruneisen_parameter": 1.9, "slope_cm-1_per_GPa": 1.9, "kinetic_energy_and_motion": "Ti 87%"}, {"frequency_cm-1": 177, "symmetry": "B1g", "allowed_in": "neither Raman nor infrared", "gruneisen_parameter": 1.68, "slope_cm-1_per_GPa": 1.7, "kinetic_energy_and_motion": "Ga 90%"}, {"frequency_cm-1": 219, "symmetry": "E2g", "allowed_in": "Raman", "gruneisen_parameter": 1.59, "slope_cm-1_per_GPa": 2.0, "kinetic_energy_and_motion": "Ti 97%"}, {"frequency_cm-1": 221, "symmetry": "E1g", "allowed_in": "Raman", "gruneisen_parameter": 1.55, "slope_cm-1_per_GPa": 2.0, "kinetic_energy_and_motion": "Ti 100%"}, {"frequency_cm-1": 265, "symmetry": "A2u", "allowed_in": "infrared", "gruneisen_parameter": 2.0, "slope_cm-1_per_GPa": 3.1, "kinetic_energy_and_motion": "Ga 61%, Ti 33%"}, {"frequency_cm-1": 364, "symmetry": "B1g", "allowed_in": "neither Raman nor infrared", "gruneisen_parameter": 1.58, "slope_cm-1_per_GPa": 3.3, "kinetic_energy_and_motion": "Ti 90%"}, {"frequency_cm-1": 370, "symmetry": "A1g", "allowed_in": "Raman", "gruneisen_parameter": 1.1, "slope_cm-1_per_GPa": 2.4, "kinetic_energy_and_motion": "Ti 100%"}, {"frequency_cm-1": 542, "symmetry": "B2u", "allowed_in": "neither Raman nor infrared", "gruneisen_parameter": 1.44, "slope_cm-1_per_GPa": 4.5, "kinetic_energy_and_motion": "N 87%; stretches Ti–N"}, {"frequency_cm-1": 543, "symmetry": "A2u", "allowed_in": "infrared", "gruneisen_parameter": 1.35, "slope_cm-1_per_GPa": 4.3, "kinetic_energy_and_motion": "N 86%; stretches Ti–N"}, {"frequency_cm-1": 599, "symmetry": "E2u", "allowed_in": "neither Raman nor infrared", "gruneisen_parameter": 1.27, "slope_cm-1_per_GPa": 4.4, "kinetic_energy_and_motion": "N 88%; stretches Ti–N"}, {"frequency_cm-1": 600, "symmetry": "E1u", "allowed_in": "infrared", "gruneisen_parameter": 1.27, "slope_cm-1_per_GPa": 4.4, "kinetic_energy_and_motion": "N 88%; stretches Ti–N"}], "bulk_modulus_GPa": 172, "percent_change_of_axes_for_1_percent_of_volume": {"a": 0.33, "c": 0.34}}, "measured": ["Measured: bulk modulus 189 GPa (powder, synchrotron XRD in a diamond anvil cell to 50 GPa).", "Measured: bulk modulus 189 GPa (anvil cell compression)."], "structure": {"cell": {"a": 2.998, "c": 13.253}, "sites": [["Ti", "4f", "1/3", "2/3", 0.5869], ["Ga", "2c", "1/3", "2/3", 0.25], ["N", "2a", 0, 0, 0]], "relaxed_in": "r²SCAN", "starting_structure": "a calculated one from the Materials Project"}, "ground_state": {"method": "r²SCAN", "program": "dft", "energy_above_hull_meV_per_atom": 0, "magnetic_order": "none"}, "notes_on_the_results": {"notes": ["If it's really a metal, free electrons largely hide the infrared lines.", "A separate calculation of its harmonic spectrum, by frozen waves, found no imaginary mode at its own wavevectors."]}, "run_times": {"this_property": ["r²SCAN relaxation in a fixed cell, 7 runs (8 atoms, 1,156 k-points): from 6 s to 13 s (both of those: 3 steps) on 16 vCPUs (AMD EPYC), summing to 56 s.", "r²SCAN DFPT Γ-point phonons with their ground state, 3 runs (8 atoms, 1,156 k-points): 3.1 to 4.0 min each on 16 vCPUs (AMD EPYC), summing to 11 min.", "Together these used 3.2 vCPU-hours."]}}